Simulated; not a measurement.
{"formula": "SbO(SO4)", "space_group": "P-1", "property": "band gap", "method": {"name": "HSE06, without phonons or spin–orbit coupling, but for the values that name the coupling", "program": "dft", "known_error": "In our tests on 31 oxides and halides of Zn, Cd, Ga, In, Ge, Sn or Sb, HSE06's gap was nearly always narrower than the measured one, by 0.55 eV on average."}, "notes": ["HSE06's band edges were sought on its k-mesh, at points where the ground state's bands lie at or near their edges, and where its own levels pointed to a narrower gap. So a place that symmetry doesn't fix is usually taken from those bands, and is only rough.", "The change that spin–orbit coupling makes to the gap is from HSE06 made self-consistent with it.", "Coordinates of k are in the reciprocal axes of the conventional cell."], "structure": {"cell": {"a": 5.172, "b": 5.684, "c": 7.596, "alpha": 67.92, "beta": 70.12, "gamma": 87.89}, "sites": [["Sb", "1a", 0, 0, 0], ["Sb", "1b", 0, 0, 0.5], ["S", "2i", 0.4087, 0.6263, 0.2353], ["O", "2i", 0.0981, 0.9508, 0.758], ["O", "2i", 0.3073, 0.77, 0.0644], ["O", "2i", 0.2821, 0.3309, 0.8555], ["O", "2i", 0.3072, 0.7179, 0.4006], ["O", "2i", 0.3337, 0.3542, 0.3036]], "relaxed_in": "r²SCAN", "starting_structure": "a calculated one from the Alexandria database"}, "values": {"band_gap_eV": 3.1, "gap_type": "indirect", "valence_top_at": "near k = (0.04, 0.36, −0.29)", "conduction_bottom_at": "zone-boundary point k = (0, 0.5, 0.5)", "least_direct_gap_eV": 3.19, "least_direct_gap_at": "zone-boundary point k = (0, 0.5, 0.5)", "band_gap_with_spin_orbit_eV": 3.08, "least_direct_gap_with_spin_orbit_eV": 3.18}, "ground_state": {"method": "r²SCAN", "program": "dft", "energy_above_hull_meV_per_atom": 64, "band_gap_eV": 2.36, "band_gap_with_spin_orbit_eV": 2.34, "magnetic_order": "none"}, "notes_on_the_results": {"notes": ["At their nearest, the two edges' k-points lie 0.30 Å⁻¹ apart."]}, "run_times": {"this_property": ["HSE06 single point with band energies, 2 runs (14 atoms): 17 s (36 k-points, bands at 2 k-points) and 27 s (48 k-points, bands at 5 k-points) on 16 vCPUs (AMD EPYC).", "HSE06+SOC single point with band energies (14 atoms, 36 k-points, bands at 2 k-points): 1.9 min on 16 vCPUs (AMD EPYC).", "Together these used 43 vCPU-minutes."]}}